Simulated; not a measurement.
{"material": "amorphous Ge₄₈S₄₇Se₅", "nominal_atomic_percent": {"Ge": 48.0, "S": 47.0, "Se": 5.0}, "how_its_cells_were_made": "A learned potential (a NEP) cooled 6 melts of about 100 atoms (starting temperature 1200 K) at 0.7 K/ps, under 0.3 GPa, and another, PET-MAD, annealed them. VASP, in r²SCAN+rVV10 without spin, then relaxed each glass's atoms and volume at 0 K. The melts were cooled under a load, which was chosen to bring six trial glasses near their measured densities. So fast a quench leaves more disorder than a real glass has, and the composition may really crystallise or unmix.", "cell": "Number 2 of 6. One cell's values scatter about the glass's.", "atoms_in_the_cell": {"Ge": 48, "S": 47, "Se": 5}, "structure": {"method": "A learned potential's quench, last relaxed in r²SCAN+rVV10 by our DFT code.", "cubic_cell_side_angstrom": 13.347, "positions_angstrom": {"Ge": [[12.01, 9.72, 0.46], [12.85, 6.3, 7.13], [9.48, 11.01, 3.43], [5.24, 5.7, 6.41], [3.68, 4.12, 2.67], [4.42, 2.46, 8.15], [12.63, 9.84, 7.55], [1.02, 9.11, 4.82], [4.64, 6.38, 10.61], [4.51, 7.1, 2.83], [9.24, 7.6, 7.76], [1.77, 8.57, 1.15], [5.88, 2.4, 10.32], [2.91, 9.5, 9.01], [12.55, 0.77, 6.38], [4.85, 9.6, 10.79], [9.46, 4.38, 3.67], [6.32, 10.5, 7.2], [10.32, 1.65, 10.14], [3.36, 10.5, 5.04], [7.12, 6.06, 4.55], [3.81, 0.21, 7.03], [11.19, 7.82, 1.82], [10.58, 0.29, 7.86], [6.04, 12.21, 10.07], [7.22, 13.03, 1.16], [10.2, 8.76, 10.08], [12.73, 10.14, 11.47], [6.98, 2.72, 12.79], [3.32, 0.73, 0.08], [9.49, 3.77, 9.09], [11.47, 3.91, 2.1], [1.32, 3.25, 2.93], [10.23, 1.81, 1.0], [7.04, 4.05, 8.84], [8.61, 11.55, 5.91], [10.51, 11.57, 1.19], [0.8, 13.13, 1.72], [7.49, 9.65, 1.04], [0.56, 12.65, 4.86], [0.41, 1.43, 9.59], [9.36, 5.96, 12.12], [1.39, 11.53, 10.75], [1.05, 6.84, 11.49], [13.06, 7.3, 3.58], [9.85, 2.81, 5.59], [2.14, 4.1, 10.14], [4.03, 0.87, 3.72]], "S": [[6.88, 10.15, 9.53], [12.63, 10.6, 5.21], [2.7, 7.1, 9.61], [7.29, 0.53, 9.53], [3.67, 9.06, 2.2], [3.43, 12.71, 2.18], [2.4, 1.76, 10.48], [11.65, 1.86, 4.61], [9.21, 8.75, 2.57], [6.31, 8.01, 3.65], [5.41, 7.87, 12.09], [7.52, 4.78, 2.68], [3.14, 4.21, 7.97], [4.14, 12.23, 8.88], [8.67, 11.52, 13.23], [7.4, 5.01, 12.4], [4.54, 5.63, 1.18], [8.78, 0.92, 2.44], [9.25, 8.17, 12.11], [12.27, 2.38, 10.98], [9.06, 1.67, 12.26], [11.66, 0.05, 0.52], [5.25, 11.5, 12.05], [8.78, 1.21, 6.75], [2.1, 12.0, 6.58], [1.37, 2.01, 0.91], [2.25, 1.82, 4.64], [10.72, 4.12, 7.26], [1.07, 8.14, 6.89], [3.56, 5.75, 4.4], [2.03, 8.8, 12.34], [13.24, 12.68, 9.32], [5.23, 13.14, 5.33], [10.12, 11.45, 7.64], [1.7, 12.42, 12.93], [10.72, 10.87, 10.7], [9.35, 6.29, 4.88], [7.19, 11.27, 2.85], [6.21, 3.39, 6.77], [12.63, 8.16, 10.29], [10.48, 5.47, 10.26], [0.4, 10.15, 1.91], [12.84, 5.53, 4.89], [10.84, 5.78, 0.6], [8.09, 9.18, 6.33], [11.25, 8.07, 6.72], [4.15, 4.39, 11.42]], "Se": [[5.49, 2.55, 2.97], [6.49, 6.38, 9.06], [0.97, 6.42, 1.68], [4.35, 8.95, 6.95], [0.52, 2.43, 7.46]]}}, "density": {"method": "The volume that VASP's r²SCAN+rVV10 gave after the learned potential's quench.", "known_error": "It was about 4% under the measured density in 32 chalcogenide glasses and films.", "g_per_cm3": 3.76}, "thermal_conductivity": {"method": "Calculated by the harmonic theory of Allen and Feldman, in r²SCAN+rVV10 without spin, by our plane-wave PAW DFT code. That relaxed the cell's atoms again at its volume, to 0.003 eV/Å, and found its force constants by perturbation theory, at 300 eV and Γ. They were interpolated to 4×4×4 wavevectors, with the long-ranged forces of the Born charges. A mode's diffusivity sums its couplings to the others by the heat flux, and we gave that sum's delta function a Gaussian's standard deviation of 0.55 meV, which is four spacings of the lower half of the modes. The modes have Bose–Einstein statistics, and the structure is frozen at every temperature. Anharmonicity, the long free paths of sound waves, any electrons' heat and a film's interfaces are left out.", "known_error": "It usually reads low, and it failed its check on changes. For about 35 chalcogenide glasses and films at room temperature, it gave a median of about 0.75 of the measured value, and 0.6 to 1.15 for eight in ten. Most bulk selenides read about 0.7, as did Ge₂Sb₂Te₅, the best-measured film, while one laboratory's films and two Te-rich glasses mostly read high. It followed the changes among bulk Ge–Ga–Se glasses, but among like tellurides it did worse than assuming none. Other temperatures are unchecked, and many such glasses soften or crystallise below 600 K.", "at_300_k_w_per_m_k": 0.245, "along_x_y_and_z_at_300_k_w_per_m_k": [0.233, 0.259, 0.242], "by_temperature_w_per_m_k": {"100 K": 0.2, "150 K": 0.224, "200 K": 0.235, "250 K": 0.241, "300 K": 0.245, "400 K": 0.248, "500 K": 0.25, "600 K": 0.251}}, "dielectric_response": {"method": "Perturbation theory in r²SCAN+rVV10 by our DFT code, on one shifted k-point, with the ions' part from the harmonic modes at Γ. One soft mode can dominate that part in a cell.", "known_error": "These weren't checked against measurements, and defect levels in a quenched cell's gap can inflate them. In 99 chalcogenide cells the electronic constant was a median 6% above that of a method in VASP, and the static one 9%. In this cell, the program warned that the k-points may be too few for this response.", "electronic_dielectric_constant": 10.2, "static_dielectric_constant": 18.0, "mean_born_charges_e": {"Ge": 2.21, "S": -2.09, "Se": -1.62}}, "run_times": ["r²SCAN+rVV10 relaxation, perturbation theory with a field and Allen–Feldman sums in our DFT code (100 atoms): 601 s on 16 vCPUs (AMD EPYC)."]}